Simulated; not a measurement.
{"formula": "K2Ca(CO3)2", "space_group": "R-3m", "property": "spin–orbit splittings at the band edges", "method": {"name": "r²SCAN with spin–orbit coupling", "program": "dft", "known_error": "In our tests on 11 semiconductors with no atom heavier than tellurium, r²SCAN's split-off energies were typically 5% under the measured ones (in Carrier and Wei, arXiv:cond-mat/0403409), while its gaps are usually too narrow, and its spin splittings have had only one test against measurement (Sakano et al., arXiv:1205.3005)."}, "notes": ["The bands, and so the gap, were made self-consistent with spin–orbit coupling, with no atom moved.", "The crystal has an inversion, which with time reversal keeps every level twofold, so no band's spins are split.", "The remaining notes are on the crystal's structure and ground state.", "The gap in r²SCAN is typically 20 to 30% too narrow, by our tests."], "structure": {"cell": {"a": 5.381, "c": 17.994}, "sites": [["K", "6c", 0, 0, 0.2088], ["Ca", "3a", 0, 0, 0], ["C", "6c", 0, 0, 0.4125], ["O", "18h", 0.1382, 0.8618, 0.5871]], "relaxed_in": "r²SCAN", "starting_structure": "a measured one from the Crystallography Open Database"}, "values": {"r²SCAN_gap_without_the_coupling_eV": 5.14, "r²SCAN_gap_with_the_coupling_eV": 5.14, "valence_top_at": "Γ", "conduction_bottom_at": "Γ", "valence_spin_splitting_meV": 0, "valence_spin_splitting_coefficient_α_eV_Å": 0, "conduction_spin_splitting_meV": 0, "conduction_spin_splitting_coefficient_α_eV_Å": 0}, "ground_state": {"method": "r²SCAN", "program": "dft", "energy_above_hull_meV_per_atom": 0, "magnetic_order": "none"}, "notes_on_the_results": {"notes": ["Without the coupling, neither edge is a threefold level that lies clear of the other bands, so no split-off energy is given."]}, "run_times": {"this_property": ["r²SCAN+SOC single point with band energies (11 atoms, 108 k-points, with a search for the band edges over many further k-points): 8 s on 16 vCPUs (AMD EPYC)."]}}